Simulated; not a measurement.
{"step": "cyclo[C(CH3)(SiCl3)CHCHCHCH]* → cyclo[C(CH3)(SiCl2)CHCHCHCH]* + Cl*", "face": "HfSi(210)", "about": "Part of a network of reactions for the thermal atomic layer deposition of HfSi on itself. The slab was cut from the crystal at rev-vdW-DF2's lattice (a = 6.878, b = 3.778, c = 5.234 Å), and is 6.0 Å thick, with its lowest 42% of atoms held and Si outermost. In rev-vdW-DF2 it had the lowest surface energy of 39 endings of 9 low-index faces that aren't polar, each in its smallest cell, at chemical potentials midway between those of the film's equilibria with its two neighbouring solids. In rev-vdW-DF2's tests of this slab with Cl, CO and an adatom, a finer k-mesh than the energies' moved an energy of adsorption by up to 0.004 eV (0.2%), a wider cell (where the site was the same) by 0.009 eV (0.5%), and more held layers by 0.07 eV (4.1%), where the percentages are of those energies' mean size.", "method": "Plane-wave PAW DFT in our DFT code. rev-vdW-DF2 made the structures and vibrations, from starts that learned potentials proposed, and r²SCAN+rVV10, optB88-vdW and RPBE are single points on those structures. optB88-vdW is close kin to rev-vdW-DF2, so their agreement shows little, and RPBE has no dispersion, so it binds large fragments too weakly. A star marks what is adsorbed. Each fragment is alone in its cell on a clean face, where a film that grows is crowded and rough. Energies are electronic, with no zero-point energy unless they say so. The slab is Hf48Si48, with its lowest 40 atoms held, in a cell of 2.14 nm² by 25 Å, with a dipole correction. Its k-mesh is 2×2 shifted for structures and 2×2 shifted for energies, which are extrapolated from a Gaussian smearing of 0.2 eV. Each energy had a search for lower electronic states. rev-vdW-DF2's also tested for a magnet, and the other methods have spin only where it found one. Wavenumbers are with the slab held still, so by the reduced mass the stretch of a bond to one of its atoms is too low, by up to about half where that atom is much the lighter. Reactants and products are each at their lowest found, and apart, from runs that aren't among those timed here. For a metal complex that any cycle doses, a whole silane, H2, O2, O3 and N2O, that is only among the forms in which it lands from the gas. Free molecules and solids were relaxed in rev-vdW-DF2 too, in cells and meshes of their own, and each method has one cutoff for them and the slab. Atoms count as bonded within 1.22 times the sum of their covalent radii plus 0.1 Å, and hollows of different stacking aren't told apart.", "search": "The learned potential PET-MAD began 18 scans and 40 guesses with the bonds half made, and refined the lowest, which it also tried at 24 other places. Another learned potential climbed from 32 copies of the lowest tops. DFT tried 4 of the lowest paths, and a lower one may exist. Moves between sites and conformers are taken to be faster than the step. One calculator jumped between all these structures, which is the likely cause of any warning on its trajectory's energy.", "known_errors": ["Against 15 barriers of small molecules on Ru, Rh, Ir and NiAl, derived from measurements (three are those of functionals that match molecular beams, one of them RPBE), the mean absolute error was 0.41 eV (46% of the mean size) in rev-vdW-DF2, 0.50 (55%) in r²SCAN+rVV10, 0.35 (39%) in optB88-vdW and 0.16 (18%) in RPBE. On average rev-vdW-DF2 put the 7 from the gas 0.56 eV (77%) too low, the 5 splittings on the surface 0.29 eV (31%) too low and the 3 recombinations 0.28 eV (22%) too high. In rev-vdW-DF2, 29 differences between them of over 0.2 eV (0.87 on average) were 58% off, and 86% had the right sign. So rev-vdW-DF2 missed our pass mark (0.2 eV and 25%, with differences under 50% off and 85% right in sign). RPBE met it. Trends between faces are barely tested. No measured case had a halogen, a precursor or a large ligand, or was on Mo or a silicide.", "A random 162 steps were searched again on PET-MAD alone, about three times as hard and from another seed. In rev-vdW-DF2 its top was over 0.1 eV lower (about 14% of a typical barrier) in 24, and that much higher in 11. Only 10 of the lower ones were converged saddles that lead to the products, and those were at most 0.5 eV lower.", "As a test of the program alone, VASP made r²SCAN+rVV10 single points on the same structures for 1099 steps of smaller fragments without spin. Its barriers differed from our DFT code's by a mean 0.004 eV (0.6% of their mean size), and by at most 0.03."], "outcome": "The top is a saddle that was converged on DFT's forces, with a negative curvature along its mode. DFT relaxations from its two sides gave the structures before and after it. Those could stop at 0.05 eV/Å, so either may be a shelf and no true minimum.", "top_above_the_reactants_eV": {"rev-vdW-DF2": 0.78, "r²SCAN+rVV10": 0.98, "optB88-vdW": 0.77, "RPBE": 1.09, "range": "0.32 eV, 35% of their mean size (0.21 eV without RPBE)"}, "top_above_the_free_molecule_eV": {"rev-vdW-DF2": -0.44, "r²SCAN+rVV10": -0.29, "optB88-vdW": -0.44, "RPBE": 1.47, "range": "1.91 eV, 289% of their mean size (0.15 eV without RPBE)", "signs": "differ, but only by RPBE's"}, "reaction_energy_eV": {"rev-vdW-DF2": -1.99, "r²SCAN+rVV10": -1.92, "optB88-vdW": -2.0, "RPBE": -1.54, "range": "0.46 eV, 25% of their mean size (0.08 eV without RPBE)", "signs": "agree"}, "rates": {"about": "By transition-state theory, at kT/h over the highest in free energy of the top and the two sides, with no tunnelling, diffusion or count of equivalent paths. Where two fragments meet, a constant is per site, and is to be multiplied by both coverages. The adsorbate's atoms vibrate harmonically on a rigid slab, with imaginary modes and those under 50 cm⁻¹ raised to that, which understates the entropy of what is loosely bound.", "°C": [200, 300, 400], "forward": {"rev-vdW-DF2_zero_point_change_to_the_top_eV": -0.04, "rev-vdW-DF2_prefactor_over_the_top_at_300_°C_per_s": "8.5e+12", "log10_rate_constant_per_s": {"rev-vdW-DF2": [5.1, 6.5, 7.5], "r²SCAN+rVV10": [2.9, 4.7, 5.9], "optB88-vdW": [5.2, 6.6, 7.5], "RPBE": [1.7, 3.7, 5.1], "range": [3.5, 2.9, 2.4], "range_without_RPBE": [2.3, 1.9, 1.6]}}, "backward": {"rev-vdW-DF2_zero_point_change_to_the_top_eV": -0.02, "rev-vdW-DF2_prefactor_over_the_top_at_300_°C_per_s": "5.2e+12", "log10_rate_constant_per_s": {"rev-vdW-DF2": [-16.5, -11.4, -7.8], "r²SCAN+rVV10": [-18.0, -12.7, -8.9], "optB88-vdW": [-16.6, -11.4, -7.9], "RPBE": [-15.1, -10.2, -6.8], "range": [2.9, 2.5, 2.1], "range_without_RPBE": [1.5, 1.3, 1.1]}}, "from_the_gas": {"about": "Of an ideal gas that is trapped at every collision, and then either leaves or takes this step, on 15 sites a nm².", "collisions_per_site_and_s_at_10_Pa": [5500.0, 5000.0, 4600.0], "log10_chance_per_collision": {"rev-vdW-DF2": [-1.1, -1.9, -2.4], "r²SCAN+rVV10": [-2.7, -3.2, -3.6], "optB88-vdW": [-1.1, -1.9, -2.4], "RPBE": [-21.4, -18.7, -16.7], "range": [20.3, 16.8, 14.3], "range_without_RPBE": [1.6, 1.3, 1.2]}}}, "in_rev-vdW-DF2": {"apart": {"cyclo[C(CH3)(SiCl3)CHCHCHCH]*": "C to 1 Si; C to 2 Hf; H to 1 Hf; C to 1 Hf (×2)", "cyclo[C(CH3)(SiCl2)CHCHCHCH]*": "Si to 1 Hf and 1 Si; Cl to 1 Hf; C to 1 Hf (×2); C to 2 Hf; C to 1 Si", "Cl*": "Cl to 1 Hf"}, "along_the_path": {"before": {"eV_against_the_top_on_the_structures_mesh": -0.76, "parting_Si6–Cl8_Å": 2.06, "bonded": "C to 1 Si; C to 2 Hf; H to 1 Hf; C to 1 Hf (×2)"}, "top": {"eV_against_the_top_on_the_structures_mesh": 0.0, "parting_Si6–Cl8_Å": 2.71, "bonded": "H to 1 Hf; Cl to 1 Hf; C to 1 Si; C to 2 Hf; C to 1 Hf"}, "after": {"eV_against_the_top_on_the_structures_mesh": -0.6, "parting_Si6–Cl8_Å": 4.29, "bonded": "Cl to 1 Hf; C to 1 Hf and 1 Si; C to 2 Hf; C to 1 Hf (×2)"}}, "at_the_top": {"bonds_to_the_slab_Å": {"H4–Hf(s)": [2.32], "Cl8–Hf(s)": [2.58], "C10–Si(s)": [1.93], "C12–Hf(s)": [2.49, 2.58], "C14–Hf(s)": [2.55]}, "own_bonds_Å": {"C1–C5": 1.53, "C5–Si6": 1.96, "Si6–Cl7": 2.08, "Si6–Cl8": 2.71, "Si6–Cl9": 2.08, "C5–C10": 1.56, "C10–C12": 1.51, "C12–C14": 1.44, "C5–C16": 1.49, "C14–C16": 1.39}, "bader_charge_e": -1.53, "bader_charges_e": {"C1": -0.05, "C5": -0.53, "Si6": 2.14, "Cl7": -0.71, "Cl8": -0.62, "Cl9": -0.71, "C10": -0.6, "C12": -0.38, "C14": -0.14, "C16": -0.12}, "work_function_eV": {"clean": 4.4, "with_it": 4.4}, "d_band_centre_of_the_bonded_atoms_when_clean_eV": 1.42, "largest_move_of_a_slab_atom_Å": 0.29, "wavenumbers_cm-1": "106i 29 39 55 75 92 104 112 148 154 178 188 216 263 304 309 322 397 401 496 530 563 608 658 743 764 817 837 866 894 955 980 1005 1037 1073 1104 1147 1209 1221 1296 1335 1400 1427 1455 2699 2781 2918 2963 3018 3096 3111", "structure_Å": "C1 0.00 0.00 2.14; H2 0.49 0.97 1.97; H3 -0.73 0.14 2.95; H4 -0.63 -0.30 1.26; C5 0.98 -1.13 2.48; Si6 1.96 -0.29 3.95; Cl7 0.84 0.38 5.57; Cl8 3.04 1.58 2.32; Cl9 3.46 -1.53 4.69; C10 2.19 -1.46 1.56; H11 3.16 -1.08 1.91; C12 2.23 -2.97 1.36; H13 3.20 -3.50 1.46; C14 1.11 -3.50 2.10; H15 0.89 -4.56 2.22; C16 0.32 -2.47 2.61; H17 -0.61 -2.62 3.16; Hf(s) -0.26 0.50 -0.88; Hf(s) 2.95 1.82 -0.24; Si(s) 2.01 -0.68 -0.19; Hf(s) 3.53 -3.23 -0.84; Hf(s) 0.34 -2.89 -0.25"}}, "notes": ["cyclo[C(CH3)(SiCl3)CHCHCHCH]* is taken as it lands from the gas, with no full bond from its Si to the slab. A form with one may be much lower, and may be the one in which it lands on another face.", "Whatever has over nine atoms other than H is in a wider cell than the rest. Each energy is taken against its own cell's clean slab.", "In RPBE the reactant lies above the free molecule at this structure, so that method's rates here mean little."], "run_times": ["a search for a fragment's poses with the learned potential PET-MAD (113 atoms): 1,479 s on 16 vCPUs (Intel Xeon).", "a search for a step's saddles with the learned potential PET-MAD (113 atoms): 2,266 s on 16 vCPUs (AMD EPYC).", "rev-vdW-DF2 search for a saddle and its ends in our DFT code, with the learned potential PET-MAD choosing the steps, 2 runs (113 atoms): 1,360 to 5,965 s each on 16 vCPUs (AMD EPYC, Intel Xeon).", "rev-vdW-DF2 relaxation of a slab in our DFT code (96 atoms): 89 s on 16 vCPUs (AMD EPYC).", "rev-vdW-DF2 single point on a slab in our DFT code, with a search for lower electronic states, 3 runs (96 to 113 atoms): 130 to 772 s each on 16 vCPUs (AMD EPYC, Intel Xeon).", "r²SCAN+rVV10 single point on a slab in our DFT code, with a search for lower electronic states, 2 runs (96 to 113 atoms): 327 to 348 s each on 16 vCPUs (AMD EPYC, Intel Xeon).", "optB88-vdW single point on a slab in our DFT code, with a search for lower electronic states, 2 runs (96 to 113 atoms): 138 to 314 s each on 16 vCPUs (Intel Xeon).", "RPBE single point on a slab in our DFT code, with a search for lower electronic states, 2 runs (96 to 113 atoms): 66 to 109 s each on 16 vCPUs (AMD EPYC).", "searches for saddles and their ends with a learned potential, and not DFT (113 atoms): 51 s on one shared H100.", "rev-vdW-DF2 force constants of an adsorbate by finite differences in our DFT code, 3 runs (113 atoms): 1,689 to 3,324 s each on 16 vCPUs (Intel Xeon)."]}